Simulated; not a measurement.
{"formula": "IF7", "space_group": "Aea2", "property": "spin–orbit splittings at the band edges", "method": {"name": "r²SCAN with spin–orbit coupling", "program": "dft", "known_error": "In our tests on 11 semiconductors with no atom heavier than tellurium, r²SCAN's split-off energies were typically 5% under the measured ones (in Carrier and Wei, arXiv:cond-mat/0403409), while its gaps are usually too narrow, and its spin splittings have had only one test against measurement (Sakano et al., arXiv:1205.3005)."}, "notes": ["The bands, and so the gap, were made self-consistent with spin–orbit coupling, with no atom moved.", "Coordinates of k are in the reciprocal axes of the conventional cell.", "The remaining notes are on the crystal's structure and ground state.", "In a crystal of molecules, the gap in r²SCAN+rVV10 was typically 35 to 45% narrower than by G₀W₀ in our tests."], "values": {"r²SCAN_gap_without_the_coupling_eV": 2.69, "r²SCAN_gap_with_the_coupling_eV": 2.7, "valence_top_at": "near k = (0.5, 0.33, 0.5)", "conduction_bottom_at": "Γ", "valence_spin_splitting_meV": 1, "conduction_spin_splitting_meV": 0, "conduction_spin_splitting_coefficient_α_eV_Å": "under 0.05"}, "structure": {"cell": {"a": 8.797, "b": 8.452, "c": 5.93}, "sites": [["I", "4a", 0, 0, 0], ["F", "4a", 0, 0, 0.3152], ["F", "8b", 0.1004, 0.08, 0.745], ["F", "8b", 0.1044, 0.1825, 0.0907], ["F", "8b", 0.1676, 0.3736, 0.5114]], "relaxed_in": "r²SCAN+rVV10", "starting_structure": "a calculated one from the Materials Project"}, "ground_state": {"method": "r²SCAN+rVV10", "program": "dft", "energy_above_hull_meV_per_atom": 0, "magnetic_order": "none"}, "notes_on_the_results": {"notes": ["Without the coupling, neither edge is a threefold level that lies clear of the other bands, so no split-off energy is given.", "Spins at the valence edge: the band's two branches lie within 1 meV of each other. At the zone-boundary point k = (0.5, 0.5, 0.5) the level is fourfold, or nearly, so no one linear coefficient describes it.", "Spins at the conduction edge: the band's two branches lie within 1 meV of each other. Near Γ they have no splitting that is linear in k, or one with a coefficient under 0.05 eV Å. The fit gives about 0.005, which is too small to be resolved here."]}, "run_times": {"this_property": ["r²SCAN single point, 2 runs (16 atoms): 14 s (48 k-points) and 44 s (180 k-points) on 4 vCPUs (Intel Xeon).", "r²SCAN single point with band energies, 2 runs (16 atoms, 48 k-points): 18 s (bands at 14 k-points) and 34 s (bands at 56 k-points) on 4 vCPUs (Intel Xeon).", "r²SCAN+SOC single point with band energies (16 atoms, 48 k-points, with a search for the band edges over many further k-points): 91 s on 16 vCPUs (Intel Xeon).", "Together these used 32 vCPU-minutes."]}}